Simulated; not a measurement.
{"reaction": "Nb(OiPr)5 → Nb(OiPr)4 + OiPr", "what": "Loss of OiPr from pentaisopropoxoniobium as a radical, in the gas", "ligands": {"OiPr": "isopropoxo"}, "about": "Each species is calculated as one uncharged molecule in vacuum, in its lowest form found, whatever its form in a real solid, liquid or vapour. Molecules are chosen to fill series, and some have never been made.", "series": ["Loss of OiPr from M(OiPr)5 as a radical, in the gas", "Loss of X from NbX5 as a radical, in the gas", "Loss of OiPr from Nb(OiPr)Z4 as a radical, in the gas"], "method": {"program": "The DFT code, in Gaussian basis sets, with all electrons and scalar relativity (X2C).", "structures": "Shapes, conformers and spins were searched with the learned potential OrbMol-v2. The lowest few of each spin were then relaxed in PBE0-D3(BJ), which also gave the harmonic vibrations. That used x2c-TZVPPall on C and H, and the energies' basis on other atoms.", "energies": "Single points on those structures, each with a search for lower electronic states, in x2c-TZVPPall (quadruple zeta from K on) with added diffuse functions, and with no counterpoise correction. Open shells are unrestricted, and so is a singlet where that lowers it. Each species has the spin that is lowest in ωB97M-V, which is the main method. ωB97M(2) is a double hybrid. Its second-order term can fail badly for a partly filled d shell, above all in the first row.", "thermal_terms": "An ideal gas at 1 bar, of rigid rotors with PBE0-D3(BJ)'s unscaled harmonic vibrations. The entropy of modes under about 100 cm⁻¹ is damped by Grimme's formula. Only one conformer counts, so entropies and free energies of floppy molecules are rough. All the methods share these terms, and the spin–orbit shift.", "charges_and_bond_orders": "Intrinsic charges and spin populations come from the DFT code's own form of intrinsic atomic orbitals, and bond orders are Wiberg–Mayer indices in similar orbitals.", "spin_orbit_coupling": "Its shift is that of self-consistent two-component PBE0, in a triple-zeta basis with spin–orbit core potentials on heavy atoms. A light degenerate radical has its first-order lowering instead, and a free F, Cl or Br atom has its hydride's shift plus that lowering (an atom's from the DFT code's built-in PBE atom)."}, "check_against_measurements": "This reaction counts as unchecked, as the check had too few cases like it. On 30 measured transition metals' bond enthalpies (nearly all to F, Cl or methyl, and none of them to Zr or Hf), ωB97M-V is off by a mean of 18 kJ/mol (4.8%), and passes the marks that were set beforehand.", "check_of_the_search": "Of 139 random reactions that were searched again, with 2.5 times the effort and other random starts, 0 of 263 species and 2 of 32 saddles came out over 4 kJ/mol lower. The largest fall in a barrier was 41 kJ/mol (13%). The reaction enthalpies moved by a mean of 0.1 kJ/mol (0.04%). That leaves out 1 whose repeat hadn't ended.", "products_less_reactants": {"enthalpy_at_298_K_kJ_per_mol": {"ωB97M-V": 380.0, "PBE0-D3(BJ)": 368.4, "r²SCAN-D4": 379.5, "ωB97M(2)": 399.7}, "agreement": "The 4 values agree on its sign. They span 31 kJ/mol, or 8% of ωB97M-V's.", "its_parts_kJ_per_mol": {"ωB97M-V electronic energy": 391.3, "spin–orbit shift": -0.2, "PBE0-D3(BJ) zero-point energy": -12.1, "heating to 298 K": 0.9}, "PBE0-D3(BJ)_entropy_at_298_K_J_per_mol_K": 210, "ωB97M-V_Gibbs_energy_at_1_bar_kJ_per_mol": {"298 K": 317, "500 K": 273, "700 K": 229}, "D3(BJ)_dispersion's_part_of_PBE0's_value_kJ_per_mol": 22.1}, "the_broken_bond_in_PBE0-D3(BJ)": {"ligand": "OiPr", "distances_Å": {"Nb–O": 1.918}, "bond_order": 0.87, "relaxed_force_constant_N_per_m": 294, "ligand's_intrinsic_charge_e": -0.39, "ligand's_Bader_charge_e": -0.59, "electronic_energy_to_part_the_unrelaxed_fragments_kJ_per_mol": 453, "their_relaxation_afterwards_kJ_per_mol": {"the rest": -68, "the ligand": -5}}, "ceilings_on_the_rate": {"method": "A rough ceiling, as no path was searched: the equilibrium constant, times the rate at which the two products would rejoin if every collision of hard spheres 5 Å across did so, and at most kT/h. A barrier to rejoining, a change of spin or the need to line up makes the real rate lower, perhaps by powers of ten. It's the forward rate alone, in the high-pressure limit, so a small molecule at a reactor's pressure can be far slower, and a surface far faster. The rates aren't checked against measurements, and an error of 10 kJ/mol changes one 8-fold at 300 °C. The methods share their entropies, whose error can be tenfold too, and isn't in the spread.", "200 °C": {"log10_of_the_rate_per_s": {"ωB97M-V": -21.1, "PBE0-D3(BJ)": -19.8, "r²SCAN-D4": -21.0, "ωB97M(2)": -23.3}, "spread_across_methods_in_powers_of_ten": 3.5, "in_ωB97M-V": {"set_by": "the products' parting", "ΔH_kJ_per_mol": 378, "log10_of_the_prefactor_of_exp(−ΔH/RT)_per_s": 20.7}}, "300 °C": {"log10_of_the_rate_per_s": {"ωB97M-V": -13.7, "PBE0-D3(BJ)": -12.7, "r²SCAN-D4": -13.7, "ωB97M(2)": -15.5}, "spread_across_methods_in_powers_of_ten": 2.9, "in_ωB97M-V": {"set_by": "the products' parting", "ΔH_kJ_per_mol": 377, "log10_of_the_prefactor_of_exp(−ΔH/RT)_per_s": 20.6}}, "400 °C": {"log10_of_the_rate_per_s": {"ωB97M-V": -8.6, "PBE0-D3(BJ)": -7.7, "r²SCAN-D4": -8.6, "ωB97M(2)": -10.1}, "spread_across_methods_in_powers_of_ten": 2.4, "in_ωB97M-V": {"set_by": "the products' parting", "ΔH_kJ_per_mol": 376, "log10_of_the_prefactor_of_exp(−ΔH/RT)_per_s": 20.6}}}, "species": [{"species": "Nb(OiPr)5", "name": "pentaisopropoxoniobium", "formula": "C15H35NbO5", "spin": "singlet", "starts_relaxed": {"by the learned potential": 64, "by DFT, until clearly higher": 2}, "in_PBE0-D3(BJ)": {"bonds_to_the_centre": [{"ligand": "OiPr", "count": 1, "distances_Å": {"Nb–O": 1.906}, "bond_order": 0.9, "relaxed_force_constant_N_per_m": 309, "ligand's_intrinsic_charge_e": -0.37}, {"ligand": "OiPr", "count": 2, "distances_Å": {"Nb–O": 1.918}, "bond_order": 0.87, "relaxed_force_constant_N_per_m": 294, "ligand's_intrinsic_charge_e": -0.39}, {"ligand": "OiPr", "count": 2, "distances_Å": {"Nb–O": 1.891}, "bond_order": 0.95, "relaxed_force_constant_N_per_m": 351, "ligand's_intrinsic_charge_e": -0.33}], "angles_degrees": {"O–Nb–O": [83, 89, 90, 93, 96, 117, 127, 170]}, "centre's_charge_e": {"intrinsic": 1.79, "Bader": 2.86}, "dipole_moment_D": 0.69, "highest_filled_level_eV": -7.43, "orbital_gap_eV": 6.61, "zero_point_energy_kJ_per_mol": 1289.0, "entropy_at_298_K_J_per_mol_K": 805, "strongest_harmonic_infrared_bands_[cm⁻¹,km/mol]": [[1023, 766], [1151, 388], [1170, 293], [1188, 377], [3131, 353]], "atoms_Å": "Nb 0.000 0.000 0.000; C -1.946 2.972 -1.908; C -1.210 2.778 -0.598; C -0.481 4.031 -0.156; O -0.277 1.734 -0.741; H -1.246 3.252 -2.698; H -2.698 3.759 -1.817; H -2.449 2.050 -2.204; H -1.929 2.489 0.179; H -1.183 4.856 -0.013; H 0.042 3.856 0.786; H 0.254 4.327 -0.907; C -1.512 -3.195 -2.231; C -0.397 -2.758 -1.302; C 0.010 -3.853 -0.334; O -0.827 -1.632 -0.576; H -1.788 -2.382 -2.905; H -1.203 -4.053 -2.832; H -2.395 -3.475 -1.653; H 0.480 -2.479 -1.899; H 0.355 -4.738 -0.872; H 0.816 -3.507 0.314; H -0.839 -4.136 0.292; C -3.181 -0.402 2.689; C -2.871 -0.385 1.205; C -3.941 0.336 0.407; O -1.624 0.214 0.995; H -3.234 0.618 3.077; H -4.138 -0.893 2.878; H -2.406 -0.939 3.238; H -2.800 -1.419 0.837; H -4.040 1.371 0.744; H -3.688 0.339 -0.654; H -4.908 -0.158 0.527; C 3.086 0.860 -2.445; C 2.026 -0.225 -2.482; C 0.992 0.024 -3.566; O 1.408 -0.293 -1.228; H 3.804 0.663 -1.649; H 2.618 1.828 -2.257; H 3.622 0.908 -3.395; H 2.514 -1.191 -2.669; H 0.488 0.975 -3.385; H 1.467 0.059 -4.549; H 0.242 -0.768 -3.576; C 1.921 0.646 3.643; C 0.820 -0.121 2.941; C 0.727 -1.561 3.402; O 1.067 -0.095 1.549; H 1.741 0.674 4.719; H 1.968 1.671 3.273; H 2.887 0.171 3.463; H -0.142 0.375 3.122; H 0.513 -1.610 4.472; H -0.068 -2.083 2.866; H 1.669 -2.079 3.212"}}, {"species": "Nb(OiPr)4", "name": "tetraisopropoxoniobium", "formula": "C12H28NbO4", "spin": "doublet", "⟨S²⟩_in_ωB97M-V": 0.752, "starts_relaxed": {"by the learned potential": 56, "by DFT, until clearly higher": 3}, "in_PBE0-D3(BJ)": {"bonds_to_the_centre": [{"ligand": "OiPr", "count": 3, "distances_Å": {"Nb–O": 1.9}, "bond_order": 0.93, "relaxed_force_constant_N_per_m": 327, "ligand's_intrinsic_charge_e": -0.38}, {"ligand": "OiPr", "count": 1, "distances_Å": {"Nb–O": 1.89}, "bond_order": 0.95, "relaxed_force_constant_N_per_m": 352, "ligand's_intrinsic_charge_e": -0.37}], "angles_degrees": {"O–Nb–O": [97, 98, 138, 140]}, "centre's_charge_e": {"intrinsic": 1.46, "Bader": 2.41}, "centre's_intrinsic_spin_population": 0.96, "dipole_moment_D": 1.16, "highest_filled_level_eV": -4.52, "orbital_gap_eV": 3.66, "zero_point_energy_kJ_per_mol": 1029.0, "entropy_at_298_K_J_per_mol_K": 714, "strongest_harmonic_infrared_bands_[cm⁻¹,km/mol]": [[1022, 423], [1173, 817], [1191, 240], [1193, 254], [3127, 293]], "atoms_Å": "Nb 0.000 0.000 0.000; C 2.995 2.372 0.034; C 3.001 0.883 -0.259; C 3.102 0.599 -1.746; O 1.856 0.287 0.287; H 2.913 2.547 1.107; H 3.912 2.843 -0.326; H 2.142 2.847 -0.457; H 3.866 0.428 0.242; H 4.031 1.001 -2.157; H 3.079 -0.476 -1.933; H 2.267 1.062 -2.278; C 1.050 -2.243 3.020; C -0.316 -2.020 2.400; C -1.171 -1.080 3.229; O -0.162 -1.539 1.092; H 0.957 -2.674 4.019; H 1.587 -1.295 3.096; H 1.641 -2.920 2.402; H -0.833 -2.986 2.323; H -2.135 -0.911 2.746; H -0.670 -0.116 3.349; H -1.351 -1.497 4.222; C -0.120 -1.459 -3.404; C -1.248 -0.637 -2.808; C -1.308 0.762 -3.390; O -1.129 -0.580 -1.411; H -0.251 -1.573 -4.482; H -0.090 -2.450 -2.949; H 0.840 -0.968 -3.226; H -2.198 -1.146 -3.018; H -2.113 1.334 -2.927; H -0.369 1.291 -3.208; H -1.480 0.727 -4.468; C -1.206 2.736 2.103; C -1.020 2.965 0.616; C -2.312 3.367 -0.068; O -0.504 1.821 -0.005; H -1.938 1.944 2.276; H -0.262 2.441 2.565; H -1.560 3.645 2.593; H -0.282 3.767 0.476; H -2.147 3.514 -1.136; H -2.704 4.294 0.354; H -3.063 2.583 0.058"}}, {"species": "OiPr", "name": "isopropoxyl radical", "formula": "C3H7O", "smiles": "CC(C)[O]", "spin": "doublet", "⟨S²⟩_in_ωB97M-V": 0.754}], "run_times": ["search over shapes, conformers and spins, with the learned potential OrbMol-v2, 3 runs (11 to 56 atoms): 14 to 1,847 s each on 4 vCPUs (AMD EPYC).", "PBE0-D3(BJ) relaxations and vibrations, in the DFT code (56 atoms): 1,572 s on 32 vCPUs (AMD EPYC).", "single points in four functionals, with PBE0's charges and bond orders, in the DFT code (56 atoms): 447 s on 32 vCPUs (AMD EPYC).", "PBE0-D3(BJ) relaxations and vibrations, in the DFT code (45 atoms): 8,429 s on 16 vCPUs (AMD EPYC).", "single points in four functionals, with PBE0's charges and bond orders, in the DFT code (45 atoms): 836 s on 16 vCPUs (AMD EPYC).", "PBE0-D3(BJ) relaxations and vibrations, in the DFT code (11 atoms): 35 s on 4 vCPUs (AMD EPYC).", "single points in four functionals, with PBE0's charges and bond orders, in the DFT code (11 atoms): 49 s on 4 vCPUs (AMD EPYC).", "PBE0 single points without and with spin–orbit coupling, in the DFT code, 2 runs (45 to 56 atoms): 109 to 546 s each on 16 vCPUs (AMD EPYC).", "PBE0 single points without and with spin–orbit coupling, in the DFT code (11 atoms): 33 s on 4 vCPUs (AMD EPYC).", "PBE0-D3(BJ) single points of the two unrelaxed fragments, in the DFT code (45 atoms): 42 s on 16 vCPUs (AMD EPYC)."]}